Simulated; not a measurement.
{"formula": "K2HfS3", "space_group": "Cmcm", "property": "refractive index and optical absorption", "method": {"name": "r²SCAN+rVV10 by independent particles, moved to HSE06's gap, without excitons, local fields, phonons or spin–orbit coupling", "program": "dft", "known_error": "In our tests on 54 crystals with direct gaps over 1.2 eV, it missed the refractive index measured below the gap by 3% on average, while Abbe numbers were about a quarter too high, and absorption near the edge was often only half the measured."}, "notes": ["The onsets share the error of HSE06's gap. In our tests on 150 semiconductors to which it gave 1 to 4 eV, HSE06 missed the measured gap by 0.3 eV on average, and was up to about 1 eV too narrow in ionic ones.", "Coordinates of k are in the reciprocal axes of the conventional cell.", "The remaining notes are on the crystal's structure and ground state.", "The gap in r²SCAN+rVV10 is typically 20 to 30% too narrow, by our tests."], "values": {"refractive_index_at_long_wavelengths": 2.08, "electronic_permittivity": 4.33, "refractive_index_at_589_nm": 2.2, "refractive_index_at_589_nm_by_polarisation": {"along a": 2.11, "along b": 2.15, "along c": 2.33}, "birefringence_at_long_wavelengths": 0.135, "birefringence_at_589_nm": 0.226, "abbe_number": null, "onset_of_direct_absorption_at_1_per_μm_eV": 2.8, "onset_above_band_gap_eV": 0.1, "onset_of_direct_absorption_at_10_per_μm_eV": 3.09, "direct_absorption_at_589_nm_per_μm": 0, "efficiency_of_an_ideal_solar_cell_0.5_μm_thick_by_direct_absorption_percent": 7.3}, "structure": {"cell": {"a": 11.838, "b": 8.383, "c": 6.769}, "sites": [["K", "8g", 0.1607, 0.1646, 0.25], ["Hf", "4c", 0, 0.5875, 0.25], ["S", "4c", 0, 0.8642, 0.25], ["S", "8e", 0.3563, 0, 0]], "relaxed_in": "r²SCAN+rVV10", "starting_structure": "a calculated one from the Open Quantum Materials Database"}, "ground_state": {"method": "r²SCAN+rVV10", "program": "dft", "energy_above_hull_meV_per_atom": 20, "magnetic_order": "none"}, "notes_on_the_results": {"notes": ["Every transition is moved up by 0.59 eV, which makes the least direct gap 2.70 eV, as in HSE06. That is also its band gap.", "The transition across r²SCAN+rVV10's least direct gap, at the zone-boundary point k = (1, 0, 0), is weak: its Kane energy 2|p|²/m is 0.42 eV, as a mean over polarisations (0.00 along a, 0.00 along b and 1.3 along c). The first transition at that point whose mean Kane energy is 1 eV or more lies 0.47 eV higher.", "Some polarisation reaches 1 per μm at 2.72 eV, and at 4.18 eV all of them do, a spread of 1.46 eV. By axis, it is first reached at 3.32 eV along a, 4.18 eV along b and 2.72 eV along c.", "Up to 10 eV, the mean ε₂, smoothed by 0.1 eV, has peaks of 1.7 at 3.3 eV, 7.0 at 5.3 eV and 5.5 at 7.6 eV.", "The mean index rises by 0.1223 from 656 to 486 nm, for an Abbe number of 9.8, which doesn't count, since the crystal absorbs at or near those wavelengths.", "Sunlight (AM1.5G) offers 4.0 mA/cm² above the band gap of 2.70 eV, of which a film 500 nm thick on a mirror, with no reflection at its front, absorbs 3.3. With only the radiative loss of a perfect absorber with that gap, a film's efficiency would be 7.3%.", "The remaining notes are on the crystal's structure and ground state.", "The crystal lies 20 meV per atom above another structure of this formula, one built by analogy with a form of K₂HfO₃, in space group P6_3/mcm."]}, "run_times": {"this_property": ["HSE06 single point with band energies (12 atoms, 36 k-points, bands at 1 k-point): 17 s on 16 vCPUs (Intel Xeon).", "r²SCAN+rVV10 single point with independent-particle optics (12 atoms, 48 k-points, 24-point k-mesh for the optics, 132 bands, k·p interpolation between the k-points): 2.2 min on 4 vCPUs (Intel Xeon).", "r²SCAN+rVV10 single point with independent-particle optics (12 atoms, 48 k-points, 1 k-point for the optics, 33 empty bands): 41 s on 4 vCPUs (Intel Xeon).", "Together these used 16 vCPU-minutes."]}}